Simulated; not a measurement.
{"formula": "BN", "space_group": "P6_3/mmc", "property": "a dopant's or impurity's charge states, levels and formation energy", "of": {"defect": "interstitial C"}, "series": ["Guests between the atoms in BN (P6_3/mmc)", "C between the atoms in different crystals"], "results": {"r²SCAN+rVV10": {"method": {"name": "r²SCAN+rVV10 supercell at one k-point, searched from several starting structures in PBEsol, corrected for its size, and set against HSE06's band edges, with the energies of the states that are stable or nearly so from a larger supercell of 200 atoms", "program": "VASP 6.6.1 for the supercells and the alignment of the band edges, and our DFT code for the host's permittivities, gap in HSE06 and competing phases, with our own scripts for the search, the relaxations and the size correction", "known_error": "As it's run here, against 10 measured levels of interstitials (all in Si or Ge), this method was 0.08 eV off on average, or 7% of the gap (18% at worst), where guessing mid-gap is 27% off. Any that it didn't find in the gap (2) count as at its edge. That passed our mark. The tests of the method as it's run here weren't blind: the calculation, and our rules for which values count, were refined after results on those cases had been seen, though nothing was fitted to them. Formation energies were checked only for 8 interstitial 3d metals in Si, and were 0.43 eV (16%) from measured ones on average, and mostly too low.", "formation_energies": "They are VASP's, all raised by 0.01 eV, which is our DFT code's difference from it on single points at a charge of −1, each with its own elements. That is because VASP's PAW files here are lighter."}, "values": {"host_band_gap_in_HSE06_eV": 5.51, "transition_levels": [{"charges": "+2/+1", "above_valence_band_eV": 1.46, "below_conduction_band_eV": 4.06}, {"charges": "+1/0", "above_valence_band_eV": 1.83, "below_conduction_band_eV": 3.69}, {"charges": "0/-1", "above_valence_band_eV": 2.18, "below_conduction_band_eV": 3.33}, {"charges": "-1/-2", "above_valence_band_eV": 3.93, "below_conduction_band_eV": 1.59}], "formation_energy_with_fermi_level_at_valence_band_top_eV": {"+2": 3.96, "+1": 5.42, "0": 7.24, "-1": 9.43, "-2": 13.35}, "formation_energy_with_fermi_level_in_mid_gap_eV": 6.67, "growth_for_these_energies": {"favours_the_defect": "most", "chemical_potentials_from_elements_at_0_K_eV": {"C": 0.0}, "in_equilibrium_with": ["elemental C"]}, "unpaired_electrons": {"+2": 0, "+1": 1, "0": null, "-1": 1, "-2": 0}, "capture_of_a_carrier": {"charge_before": 0, "captures": "electron", "zero_phonon_line_eV": 3.33, "relaxation_energy_eV": 0.5, "mean_phonon_energy_meV": 126, "huang_rhys_factor": 4.0, "classical_barrier_to_nonradiative_capture_eV": 3.97, "emission_peak_if_radiative_eV": 2.83, "emission_width_at_300_K_eV": 0.6}}, "bader_charges": {"method": "Bader's partition of r²SCAN+rVV10's density in our DFT code, on VASP's structures and spins, in units of e. They are usually much smaller than formal charges.", "by_the_cell's_charge": {"+2": {"guest": 0.5, "nearest_neighbours": [{"element": "B", "count": 1, "mean_charge": 2.27, "in_the_perfect_crystal": 2.31}, {"element": "N", "count": 2, "mean_charge": -1.84, "in_the_perfect_crystal": -2.31}]}, "+1": {"guest": -0.06, "nearest_neighbours": [{"element": "B", "count": 1, "mean_charge": 2.29, "in_the_perfect_crystal": 2.31}, {"element": "N", "count": 2, "mean_charge": -1.9, "in_the_perfect_crystal": -2.31}]}, "0": {"guest": -0.59, "nearest_neighbours": [{"element": "B", "count": 2, "mean_charge": 2.26, "in_the_perfect_crystal": 2.31}, {"element": "N", "count": 1, "mean_charge": -1.89, "in_the_perfect_crystal": -2.31}]}, "−1": {"guest": -1.05, "nearest_neighbours": [{"element": "B", "count": 2, "mean_charge": 2.25, "in_the_perfect_crystal": 2.31}, {"element": "N", "count": 1, "mean_charge": -1.98, "in_the_perfect_crystal": -2.31}]}, "−2": {"guest": -1.85, "nearest_neighbours": [{"element": "B", "count": 3, "mean_charge": 2.23, "in_the_perfect_crystal": 2.31}, {"element": "N", "count": 1, "mean_charge": -1.69, "in_the_perfect_crystal": -2.31}]}}}, "second_code": {"method": "Our DFT code repeated the stable states in r²SCAN+rVV10 as single points on VASP's structures and spins, with its own PAW files and its own energies of the elements. It then searched each for a lower electronic state, with the spin free and the atoms held. The structures, the band edges, any change in a larger supercell and any hydrogen-like estimate are taken from the first calculation, so those aren't checked.", "levels_above_valence_band": {"(+2/+1)": {"VASP_eV": 1.46, "dft_eV": 1.52, "difference_as_percent_of_the_gap": 1.2}, "(+1/0)": {"VASP_eV": 1.83, "dft_eV": 1.79, "difference_as_percent_of_the_gap": -0.8}, "(0/−1)": {"VASP_eV": 2.18, "dft_eV": 2.19, "difference_as_percent_of_the_gap": 0.1}, "(−1/−2)": {"VASP_eV": 3.93, "dft_eV": 3.88, "difference_as_percent_of_the_gap": -0.9}}, "formation_energy_from_the_elements_in_mid_gap": {"VASP_eV": 6.66, "dft_eV": 6.67, "difference_as_percent": 0.2}, "search_by_charge": {"+2": "It found no state more than 0.05 eV lower.", "+1": "It found no state more than 0.05 eV lower.", "0": "It found no state more than 0.05 eV lower.", "−1": "It found no state more than 0.05 eV lower.", "−2": "It found no state more than 0.05 eV lower."}}, "g0w0": {"method": "Our DFT code ran G₀W₀ from r²SCAN, without spin–orbit coupling, on the host's own cell, with a k-mesh of 6×6×2, and on the defect's closed shells, with the supercell's 96 sites and one k-point. A closed shell's quasiparticle gives the level with the atoms held, and our own code corrects that for the cell's size, taking its charge as a point. VASP's energy of the relaxation that follows is added where an electron leaves, and subtracted where one arrives. A level that takes several electrons at once is the mean of its steps. These levels weren't converged in the cell's size or checked against measurements, and a d or f level can depend strongly on the functional from which G₀W₀ starts.", "host's_gap_eV": 6.34, "levels": {"(+2/+1)": {"r²SCAN+rVV10's_level_as_percent_of_HSE06's_gap": 26, "G₀W₀'s_level_above_its_valence_band_eV": 1.84, "as_percent_of_its_gap": 29, "steps": [{"from_charge": 2, "to_charge": 1, "G₀W₀'s_level_with_the_atoms_held_eV": 3.04, "r²SCAN+rVV10's_relaxation_energy_eV": 1.19, "change_in_a_larger_supercell_eV": -0.02}]}, "(+1/0)": {"r²SCAN+rVV10's_level_as_percent_of_HSE06's_gap": 33, "G₀W₀'s_level_above_its_valence_band_eV": 1.91, "as_percent_of_its_gap": 30, "steps": [{"from_charge": 0, "to_charge": 1, "G₀W₀'s_level_with_the_atoms_held_eV": 0.58, "r²SCAN+rVV10's_relaxation_energy_eV": 1.25, "change_in_a_larger_supercell_eV": 0.08}]}, "(0/−1)": {"r²SCAN+rVV10's_level_as_percent_of_HSE06's_gap": 40, "G₀W₀'s_level_above_its_valence_band_eV": 2.5, "as_percent_of_its_gap": 39, "steps": [{"from_charge": 0, "to_charge": -1, "G₀W₀'s_level_with_the_atoms_held_eV": 3.03, "r²SCAN+rVV10's_relaxation_energy_eV": 0.5, "change_in_a_larger_supercell_eV": -0.03}]}, "(−1/−2)": {"r²SCAN+rVV10's_level_as_percent_of_HSE06's_gap": 71, "G₀W₀'s_level_above_its_valence_band_eV": 4.18, "as_percent_of_its_gap": 66, "steps": [{"from_charge": -2, "to_charge": -1, "G₀W₀'s_level_with_the_atoms_held_eV": 2.98, "r²SCAN+rVV10's_relaxation_energy_eV": 1.24, "change_in_a_larger_supercell_eV": -0.04}]}}}}, "HSE06": {"method": {"name": "HSE06 supercell at one k-point, with the atoms relaxed from where r²SCAN+rVV10 left them after a search in PBEsol, and corrected for its size, with r²SCAN+rVV10's changes of energy in a larger supercell of 200 atoms", "program": "Our DFT code, after the semilocal runs in VASP 6.6.1, with our own scripts for the search, the relaxations and the size correction", "known_error": "As it's run here, against 9 measured levels of interstitials (all in Si or Ge), this method was 0.13 eV off on average, or 12% of the gap (28% at worst), where guessing mid-gap is 26% off. Any that it didn't find in the gap (2) count as at its edge. That missed our pass mark, since it lacked over a fifth of the levels. It gave no value for 1 more. The tests of the method as it's run here weren't blind: the calculation, and our rules for which values count, were refined after results on those cases had been seen, though nothing was fitted to them."}, "values": {"host_band_gap_eV": 5.51, "transition_levels": [{"charges": "+2/+1", "above_valence_band_eV": 1.54, "below_conduction_band_eV": 3.98}, {"charges": "+1/0", "above_valence_band_eV": 1.74, "below_conduction_band_eV": 3.77}, {"charges": "0/-1", "above_valence_band_eV": 2.22, "below_conduction_band_eV": 3.29}, {"charges": "-1/-2", "above_valence_band_eV": 3.79, "below_conduction_band_eV": 1.72}], "capture_of_a_carrier": {"charge_before": 0, "captures": "electron", "zero_phonon_line_eV": 3.29, "relaxation_energy_eV": 0.56, "mean_phonon_energy_meV": 133, "huang_rhys_factor": 4.2, "classical_barrier_to_nonradiative_capture_eV": 3.31, "emission_peak_if_radiative_eV": 2.73, "emission_width_at_300_K_eV": 0.65}}}, "DD-RSH-CAM": {"method": {"name": "DD-RSH-CAM supercell at one k-point, with the atoms relaxed from where r²SCAN+rVV10 left them after a search in PBEsol, and corrected for its size, with r²SCAN+rVV10's changes of energy in a larger supercell of 200 atoms", "program": "Our DFT code, after the semilocal runs in VASP 6.6.1, with our own scripts for the search, the relaxations and the size correction", "known_error": "As it's run here, against 9 measured levels of interstitials (all in Si or Ge), this method was 0.23 eV off on average, or 20% of the gap (54% at worst), and mostly too high, where guessing mid-gap is 26% off. Any that it didn't find in the gap (2) count as at its edge. That missed our pass mark, since it lacked over a fifth of the levels. It gave no value for 1 more. The tests of the method as it's run here weren't blind: the calculation, and our rules for which values count, were refined after results on those cases had been seen, though nothing was fitted to them."}, "values": {"host_band_gap_eV": 6.73, "transition_levels": [{"charges": "+2/+1", "above_valence_band_eV": 2.18, "below_conduction_band_eV": 4.55}, {"charges": "+1/0", "above_valence_band_eV": 2.45, "below_conduction_band_eV": 4.28}, {"charges": "0/-1", "above_valence_band_eV": 2.9, "below_conduction_band_eV": 3.83}, {"charges": "-1/-2", "above_valence_band_eV": 4.67, "below_conduction_band_eV": 2.06}], "capture_of_a_carrier": {"charge_before": 0, "captures": "electron", "zero_phonon_line_eV": 3.83, "relaxation_energy_eV": 0.58, "mean_phonon_energy_meV": 139, "huang_rhys_factor": 4.2, "classical_barrier_to_nonradiative_capture_eV": 4.57, "emission_peak_if_radiative_eV": 3.25, "emission_width_at_300_K_eV": 0.67}}}}, "formation_energy_from_the_elements_in_mid_gap": {"about": "The guest comes from its element at 0 K, and any atom that it replaces returns to its own, so no compound limits their chemical potentials. The Fermi level is in the middle of HSE06's gap, and each method has its own lowest charge there. The elements have r²SCAN's structures and magnetic orders in each method, but for weak moments and moves worth under 0.05 eV, and any change that r²SCAN found in a larger supercell is added in each. Unless it's noted otherwise, the r²SCAN and rev-vdW-DF2 values are VASP's, shifted by our DFT code's difference from it on single points in r²SCAN. The HSE06 value comes from the same code and supercells as its levels, with no dispersion forces. The rev-vdW-DF2 value comes from single points in VASP on r²SCAN's structures and spins, at each charge within 0.5 eV of the lowest in r²SCAN. HSE06's and rev-vdW-DF2's formation energies haven't been checked against measurements.", "r²SCAN+rVV10": {"program": "VASP, shifted towards our DFT code", "charge": -1, "energy_eV": 6.67}, "HSE06": {"program": "our DFT code", "charge": -1, "energy_eV": 6.84, "by_charge_with_fermi_level_at_valence_band_top_eV": {"+2": 4.09, "+1": 5.63, "0": 7.37, "−1": 9.6, "−2": 13.39}}, "rev-vdW-DF2": {"program": "VASP, shifted towards our DFT code", "charge": -1, "energy_eV": 6.53}, "agreement": {"on_the_sign": "they agree", "spread_eV": 0.31, "spread_as_percent_of_the_mean_size": 5}}, "explaining_quantities": {"about": "These are for the first supercell, and the charges that came out stable, except those whose energy is only an estimate. Each functional relaxes from the last one's structure, and stops once it's predicted to gain under 8 meV more (16 in r²SCAN, after its first step), so distances may be a few hundredths of an Å off its own minimum, or still the last one's. One k-point can split bonds that should be equal, by as much as 6% for a soft centre in a narrow gap, and so a splitting of that size doesn't show a real distortion. A guest's move off its site may be false too. Orbitals are Kohn–Sham ones at the supercell's one k-point, which misses the band edges, and count from that functional's own valence-band top with no correction for the cell's charge, so they aren't transition levels. The nearest atoms needn't all be bonded.", "host_band_edges_on_r²SCAN+rVV10's_structure_with_the_mean_potentials_aligned": {"r²SCAN+rVV10": {"valence_band_top_eV": 0.0, "conduction_band_bottom_eV": 4.76}, "HSE06": {"valence_band_top_eV": -0.55, "conduction_band_bottom_eV": 4.96}}, "host_static_permittivity_in_r²SCAN_principal_values": [3.2, 6.3, 6.3], "r²SCAN+rVV10": {"moments_and_shares": "within VASP's atomic spheres", "by_charge": {"+2": {"nearest_atoms_Å": {"N": [1.34, 1.35, 2.28], "B": [1.49]}, "largest_move_of_a_host_atom_Å": 1.61, "the_cell's_moment_μB": 0, "highest_filled_orbital": {"eV": -0.15, "percent_on_the_guest": 1}, "lowest_empty_orbital": {"eV": 2.77, "percent_on_the_guest": 46}}, "+1": {"nearest_atoms_Å": {"N": [1.41, 1.5], "B": [1.48, 2.26]}, "largest_move_of_a_host_atom_Å": 0.93, "the_cell's_moment_μB": 1, "moment_on_the_guest_μB": 0.47, "highest_filled_orbital": {"eV": 0.7, "percent_on_the_guest": 51}, "lowest_empty_orbital": {"eV": 3.31, "percent_on_the_guest": 51}}, "0": {"is_settled": false, "nearest_atoms_Å": {"N": [1.47, 2.38], "B": [1.53, 1.63]}, "largest_move_of_a_host_atom_Å": 0.37, "the_cell's_moment_μB": 0, "highest_filled_orbital": {"eV": 0.54, "percent_on_the_guest": 22}, "lowest_empty_orbital": {"eV": 1.58, "percent_on_the_guest": 58}}, "-1": {"nearest_atoms_Å": {"B": [1.51, 1.61], "N": [1.61, 2.34]}, "largest_move_of_a_host_atom_Å": 0.33, "the_cell's_moment_μB": 1, "moment_on_the_guest_μB": 0.44, "highest_filled_orbital": {"eV": 1.41, "percent_on_the_guest": 59}, "lowest_empty_orbital": {"eV": 3.84, "percent_on_the_guest": 49}}, "-2": {"nearest_atoms_Å": {"B": [1.49, 1.53, 1.54], "N": [1.63]}, "largest_move_of_a_host_atom_Å": 1.14, "the_cell's_moment_μB": 0, "highest_filled_orbital": {"eV": 1.61, "percent_on_the_guest": 24}, "lowest_empty_orbital": {"eV": 5.14, "percent_on_the_guest": 1}}}}, "HSE06": {"moments_and_shares": "Hirshfeld's and Voronoi's, in our DFT code", "by_charge": {"+2": {"nearest_atoms_Å": {"N": [1.33, 1.33, 2.28], "B": [1.49]}, "largest_move_of_a_host_atom_Å": 1.58, "the_cell's_moment_μB": 0, "highest_filled_orbital": {"eV": -0.14, "percent_on_the_guest": 1}, "lowest_empty_orbital": {"eV": 3.71, "percent_on_the_guest": 38}}, "+1": {"nearest_atoms_Å": {"N": [1.4, 1.49], "B": [1.49, 2.23]}, "largest_move_of_a_host_atom_Å": 0.91, "the_cell's_moment_μB": 1, "moment_on_the_guest_μB": 0.57, "highest_filled_orbital": {"eV": 0.75, "percent_on_the_guest": 52}, "lowest_empty_orbital": {"eV": 4.07, "percent_on_the_guest": 48}}, "0": {"nearest_atoms_Å": {"N": [1.44], "B": [1.53, 1.64, 2.35]}, "largest_move_of_a_host_atom_Å": 0.31, "the_cell's_moment_μB": 0, "highest_filled_orbital": {"eV": 0.54, "percent_on_the_guest": 18}, "lowest_empty_orbital": {"eV": 2.49, "percent_on_the_guest": 58}}, "-1": {"nearest_atoms_Å": {"B": [1.51, 1.61], "N": [1.59, 2.31]}, "largest_move_of_a_host_atom_Å": 0.33, "the_cell's_moment_μB": 1, "moment_on_the_guest_μB": 0.61, "highest_filled_orbital": {"eV": 1.49, "percent_on_the_guest": 58}, "lowest_empty_orbital": {"eV": 4.64, "percent_on_the_guest": 45}}, "-2": {"nearest_atoms_Å": {"B": [1.49, 1.53, 1.53], "N": [1.6]}, "largest_move_of_a_host_atom_Å": 1.16, "the_cell's_moment_μB": 0, "highest_filled_orbital": {"eV": 1.63, "percent_on_the_guest": 22}, "lowest_empty_orbital": {"eV": 5.89, "percent_on_the_guest": 1}}}}, "DD-RSH-CAM": {"moments_and_shares": "Hirshfeld's and Voronoi's, in our DFT code", "by_charge": {"+2": {"nearest_atoms_Å": {"N": [1.33, 1.33, 2.28], "B": [1.48]}, "largest_move_of_a_host_atom_Å": 1.57, "the_cell's_moment_μB": 0, "highest_filled_orbital": {"eV": -0.14, "percent_on_the_guest": 1}, "lowest_empty_orbital": {"eV": 4.96, "percent_on_the_guest": 36}}, "+1": {"nearest_atoms_Å": {"N": [1.4, 1.49], "B": [1.48, 2.23]}, "largest_move_of_a_host_atom_Å": 0.91, "the_cell's_moment_μB": 1, "moment_on_the_guest_μB": 0.59, "highest_filled_orbital": {"eV": 0.7, "percent_on_the_guest": 52}, "lowest_empty_orbital": {"eV": 5.46, "percent_on_the_guest": 46}}, "0": {"nearest_atoms_Å": {"N": [1.43], "B": [1.53, 1.66, 2.33]}, "largest_move_of_a_host_atom_Å": 0.31, "the_cell's_moment_μB": 0, "highest_filled_orbital": {"eV": 0.54, "percent_on_the_guest": 18}, "lowest_empty_orbital": {"eV": 3.76, "percent_on_the_guest": 58}}, "-1": {"nearest_atoms_Å": {"B": [1.51, 1.61], "N": [1.59, 2.3]}, "largest_move_of_a_host_atom_Å": 0.33, "the_cell's_moment_μB": 1, "moment_on_the_guest_μB": 0.62, "highest_filled_orbital": {"eV": 1.47, "percent_on_the_guest": 57}, "lowest_empty_orbital": {"eV": 5.98, "percent_on_the_guest": 42}}, "-2": {"nearest_atoms_Å": {"B": [1.5, 1.53, 1.53], "N": [1.59]}, "largest_move_of_a_host_atom_Å": 1.17, "the_cell's_moment_μB": 0, "highest_filled_orbital": {"eV": 1.73, "percent_on_the_guest": 23}, "lowest_empty_orbital": {"eV": 7.13, "percent_on_the_guest": 1}}}}}, "structure": {"host": {"relaxed_in": "r²SCAN+rVV10", "relaxed_by": "our DFT code", "cell": {"a": 2.501, "c": 6.529}, "sites": [["B", "2c", "1/3", "2/3", 0.25], ["N", "2d", "1/3", "2/3", 0.75]], "starting_structure": "a measured one from the Crystallography Open Database"}, "defect_in_r²SCAN+rVV10": {"supercell_vectors_Å": [[3.751, -6.497, 6.529], [-7.502, 0.0, 6.529], [-5.001, -8.662, 0.0]], "the_16_nearest_atoms_from_the_guest_by_charge_Å": {"+2": [["N", -1.2, -0.38, -0.46], ["N", 1.21, -0.4, -0.43], ["B", 0.0, 0.95, 1.15], ["N", 0.01, 2.22, 0.52], ["B", -1.25, -1.83, -0.69], ["B", 1.26, -1.86, -0.63], ["B", -2.46, 0.44, -0.32], ["B", 2.47, 0.41, -0.28], ["N", 0.0, -2.53, -0.68], ["N", 0.0, 0.51, 2.61], ["B", 1.26, 2.7, -0.05], ["B", -1.25, 2.72, -0.03], ["N", 2.44, 1.86, -0.16], ["N", -2.43, 1.88, -0.16], ["B", 1.3, -0.32, 2.83], ["B", -1.3, -0.32, 2.84]], "+1": [["N", -0.01, 1.27, 0.62], ["B", -0.01, -0.81, 1.25], ["N", -0.03, -0.31, -1.47], ["B", -0.04, 1.13, -1.96], ["B", 1.26, -1.13, -1.67], ["B", -1.33, -1.13, -1.67], ["N", 1.27, -1.19, 1.76], ["N", -1.29, -1.18, 1.76], ["B", 1.26, 1.82, 1.15], ["B", -1.28, 1.83, 1.13], ["B", 2.47, -0.43, 1.53], ["N", 1.23, 1.78, -2.01], ["N", -1.3, 1.77, -1.97], ["B", -2.49, -0.41, 1.54], ["N", 2.45, 1.02, 1.32], ["N", -2.48, 1.03, 1.31]], "0, not settled": [["N", 0.56, -0.32, 1.32], ["B", -0.85, 0.48, 1.18], ["B", 0.45, -0.24, -1.55], ["N", -0.75, 0.45, -2.21], ["B", 0.52, -1.81, 1.45], ["B", 1.83, 0.45, 1.46], ["N", 0.5, -1.74, -1.75], ["N", -0.76, 1.91, 1.49], ["N", 1.78, 0.45, -1.77], ["N", -2.04, -0.3, 1.52], ["B", -1.98, -0.27, -2.07], ["B", -0.74, 1.87, -2.07], ["N", 1.75, 1.87, 1.46], ["N", -0.75, -2.45, 1.46], ["B", 0.48, 2.61, 1.49], ["B", -2.02, -1.72, 1.5]], "-1": [["B", -0.8, 0.46, 1.2], ["N", 0.56, -0.32, 1.47], ["B", 0.47, -0.26, -1.52], ["N", -0.75, 0.45, -2.17], ["B", 0.52, -1.78, 1.49], ["B", 1.8, 0.44, 1.5], ["N", -0.76, 1.91, 1.56], ["N", -2.03, -0.3, 1.56], ["N", 0.52, -1.75, -1.85], ["N", 1.79, 0.44, -1.84], ["B", -1.97, -0.27, -2.04], ["B", -0.74, 1.86, -2.03], ["N", -0.75, -2.46, 1.49], ["N", 1.75, 1.87, 1.49], ["B", 0.48, 2.6, 1.52], ["B", -2.01, -1.72, 1.52]], "-2": [["B", 0.0, 1.46, 0.28], ["B", -1.17, -0.78, 0.59], ["B", 1.18, -0.78, 0.61], ["N", 0.01, -0.38, 1.59], ["N", 1.27, 2.14, 0.45], ["N", -1.26, 2.16, 0.45], ["N", -2.5, -0.05, 0.67], ["N", 2.5, -0.06, 0.65], ["N", -1.25, -2.27, 0.45], ["N", 1.26, -2.27, 0.44], ["B", 0.0, -0.02, -2.76], ["B", 2.5, 1.37, 0.53], ["B", -2.49, 1.38, 0.54], ["B", 0.0, -2.97, 0.43], ["N", 0.0, 1.42, -2.78], ["N", 1.25, -0.74, -2.78]]}}}, "notes": {"on all the methods": ["Charges from +4 to −2 were calculated, in a supercell of 96 atoms whose images lie 9.9 Å apart. There, at one mean-value k-point, away from Γ, VASP relaxed 112 defect structures with PBEsol, and then, with r²SCAN+rVV10, the best at each charge that the defect held. A relaxation stops, often at its first step in the second functional, once it is predicted to gain under 4 meV more in the first or 8 meV in the second (16 after its first step), and that gain is counted. One that runs out of steps may have up to 50 meV left. The size correction (after Kumagai and Oba) uses a static permittivity of 3.2 to 6.3 by axis. Of the structures in PBEsol, 60 began from random places, at charges of +2, +1, 0, −1 and −2. Where PBEsol left other forms near the best there, the lowest few were relaxed in r²SCAN+rVV10 too. Last, ten in PBEsol began from the best structure of a nearby charge. That stage, with its finds carried to nearby charges, lowered the first supercell's own state by 0.58 eV at +1 and 0.11 eV at −2. Since the first supercell's size can decide between close structures, one more of them, at a charge of −2, was relaxed in r²SCAN+rVV10 in a larger one too. No clearly lower state came of that.", "Only its likeliest places and some random ones were calculated, so a lower one may have been missed.", "A guest that takes a host atom's site, and leaves that atom between the others, can count as this defect too, but the search often misses such forms. The values aren't compared with those of the two as separate defects, which may cost less.", "Only the nearest neighbours are listed, so longer bonds may be left out.", "Every value leaves out spin–orbit coupling, which in r²SCAN+rVV10 hardly changes the host's gap.", "The host was relaxed with its symmetry kept. On a coarser k-mesh that both codes took, VASP's gap with the supercell's PAW files differs from our DFT code's in HSE06 by −0.008 eV (−0.1%), and in DD-RSH-CAM by −0.008 eV (−0.1%).", "DD-RSH-CAM's share of exact exchange comes from the electronic permittivity in r²SCAN, and wasn't made self-consistent. Fitted to the screening in the random-phase approximation on r²SCAN's bands, its inverse range is 1.42 Å⁻¹.", "The search can still miss a lower structure. In 91 settled defects of a random sample, twelve further random starting structures at each charge that they held lowered the least energy at some Fermi level by over 0.1 eV in 11, in r²SCAN's first supercell. The median of those falls was 0.4 eV (17% of the gap), and the largest 1.9 eV. Counting unstable charges too, 27 of 424 states fell by over 0.1 eV. This record's values include no such further random structures.", "At a charge of −2, the stage with random starts replaced the search's earlier state, for a gain of under 0.5 eV. That earlier state may not have gone on to any larger supercell or hybrid, where it could be the lower. ", "To scale any error here, 0.1 eV is 1.8% of this crystal's gap in HSE06. The tests and other runs of ours that the methods' notes cite mostly used earlier builds of the programs."], "on r²SCAN+rVV10": ["Aligned by the mean electrostatic potential, HSE06's valence-band top lies 0.55 eV below r²SCAN+rVV10's, and its conduction-band bottom 0.21 eV above r²SCAN+rVV10's, whose gap is 4.76 eV with the supercell's settings. Unless it is said below, a deep level stays put while those edges move, so its depth changes by that edge's shift.", "With r²SCAN+rVV10, VASP also relaxed the states that are stable or nearly so in a larger supercell, of 200 atoms whose images lie 12.5 Å apart, and corrected them likewise. That changed their energies by −0.04 eV at +2, −0.06 eV at +1, +0.02 eV at 0, −0.01 eV at −1 and −0.06 eV at −2. The results include those changes, while the structures and the relaxation that follows a capture are the first cell's. Any other charge takes the change of the nearest one that was repeated. Counting from the valence-band top, the first cell alone gave (+2/+1) at 1.48 eV; (+1/0) at 1.75 eV; (0/−1) at 2.21 eV; (−1/−2) at 3.97 eV.", "At a charge of +2, it has 2 N at 1.34 Å and 1 B at 1.49 Å, and one B atom has moved 1.6 Å off its site. At a charge of +1, with one unpaired electron and 69% of the atoms' spin on one C, it has 2 N at 1.41 to 1.50 Å and 1 B at 1.48 Å, and one N atom has moved 0.9 Å off its site. At a charge of 0, it has 1 N at 1.47 Å and 2 B at 1.53 to 1.63 Å. At a charge of −1, with one unpaired electron and 68% of the atoms' spin on one C, it has 2 B at 1.51 to 1.61 Å and 1 N at 1.61 Å. At a charge of −2, it has 3 B at 1.49 to 1.54 Å and 1 N at 1.63 Å, and one N atom has moved 1.1 Å away from it.", "At a charge of 0 the defect can capture an electron from the conduction-band bottom, which frees 3.33 eV. The atoms then move, by 1.1 amu^½ Å in mass-weighted distance, and give 0.50 eV to phonons, so the emission peaks at 2.83 eV. Of that relaxation, 0.14 eV is the correction for the cell's size, mostly for the ions' polarisation beyond it. The motion and its forces are only those within the cell. By the forces that set off that motion, the phonons' mean energy is 126 meV, and so the Huang–Rhys factor is 4.0. That makes the band 0.59 eV wide at half its height in the cold, and 0.60 eV at 300 K. The two states' parabolas cross 4.0 eV up, which is the classical barrier to capture without light. Any error in HSE06's gap passes into these energies. Stiff modes rule the phonons' mean energy, so the Huang–Rhys factor is a lower bound. In our tests of an earlier version of this method in GaN, emission peaks were 0.15 to 0.9 eV too low, or 4 to 26% of its gap.", "Each layer's mean position in its plane was held, since in a supercell one defect can make whole layers slide, as it couldn't in a large crystal. The spin isn't settled, since in the first supercell, with two unpaired electrons the charge of 0 lies only about 0.02 eV higher than with none.", "With the Fermi level at the valence-band top, the formation energy is 7.03 eV at a charge of +4 and 5.71 eV at +3. By these runs those charges are never stable, and in a larger cell the defect may not keep them.", "The size correction reaches 1.7 eV in the first supercell, so the energy at a charge of +2 is less sure. HSE06 often makes so wide a gap too narrow, by a few tenths of an eV or, in the widest, by over 2 eV, so levels may lie further from one edge or both than is given, and one just inside the true gap may be missed. The edges' error also passes into the formation energies of charged states, and of those with a shallow or localised carrier.", "The chemical potentials rest on energies at 0 K in r²SCAN+rVV10, by our DFT code, of the elements, the host and any competing phases, each relaxed within its symmetry and searched for lower magnetic states in small cells. Those phases were picked from lists of known and predicted crystals by earlier calculations and learned potentials' estimates, so one may have been missed. Unmeasured cells that seem to be only the host with a little of the guest weren't counted."], "on HSE06": ["Our DFT code then relaxed the perfect cell and eight of the defect's structures in HSE06, on the same lattice but without dispersion forces. The perfect cell's atoms hardly moved. The valence-band top is the perfect cell's highest level, moved by HSE06's step from its k-point to the true top, and the gap of 5.5 eV is HSE06's by our DFT code.", "At each structure's end our DFT code searched for a lower electronic state, with the net spin free. The atoms were held in that search, so it can miss a state that is lower only once they have moved. For the states that count it found none more than 0.03 eV lower.", "With r²SCAN+rVV10, VASP also relaxed the states that are stable or nearly so in a larger supercell, of 200 atoms whose images lie 12.5 Å apart, and corrected them likewise. That changed their energies by −0.04 eV at +2, −0.06 eV at +1, +0.02 eV at 0, −0.01 eV at −1 and −0.06 eV at −2. HSE06 wasn't run in that cell, and its energies at those charges are given the same changes. Any other charge takes the change of the nearest one that was repeated.", "As the Fermi level rises through the gap, the defect's charge goes from +2 to +1, then 0, then −1, then −2. (+2/+1) lies 1.54 eV above the valence-band top and 3.98 eV below the conduction-band bottom. (+1/0) lies 1.74 eV above the valence-band top and 3.77 eV below the conduction-band bottom. (0/−1) lies 2.22 eV above the valence-band top and 3.29 eV below the conduction-band bottom. (−1/−2) lies 3.79 eV above the valence-band top and 1.72 eV below the conduction-band bottom.", "Counting from the valence-band top, the study from r²SCAN+rVV10's energies, in the same gap, has (+2/+1) at 1.46 eV; (+1/0) at 1.83 eV; (0/−1) at 2.18 eV; (−1/−2) at 3.93 eV.", "At a charge of +2, it has 2 N at 1.33 Å and 1 B at 1.49 Å, and one B atom has moved 1.6 Å off its site. At a charge of +1, with one unpaired electron and 58% of the atoms' spin on one C, it has 2 N at 1.40 to 1.49 Å and 1 B at 1.49 Å, and one N atom has moved 0.9 Å off its site. At a charge of 0, it has 1 N at 1.44 Å and 2 B at 1.53 to 1.64 Å. At a charge of −1, with one unpaired electron and 61% of the atoms' spin on one C, it has 2 B at 1.51 to 1.61 Å and 1 N at 1.59 Å. At a charge of −2, it has 3 B at 1.49 to 1.53 Å and 1 N at 1.60 Å, and one N atom has moved 1.2 Å away from it.", "The defect's own relaxation in HSE06 gained 0.03 eV at +4, 0.02 eV at +3, 0.03 eV at +2, 0.03 eV at +1, 0.03 eV at 0, 0.02 eV at −1 and 0.02 eV at −2.", "At a charge of 0 the defect can capture an electron from the conduction-band bottom, which frees 3.29 eV. The atoms then move, by 1.0 amu^½ Å in mass-weighted distance, and give 0.56 eV to phonons, so the emission peaks at 2.73 eV. Of that relaxation, 0.14 eV is the correction for the cell's size, mostly for the ions' polarisation beyond it. The motion and its forces are only those within the cell. By the forces that set off that motion, the phonons' mean energy is 133 meV, and so the Huang–Rhys factor is 4.2. That makes the band 0.64 eV wide at half its height in the cold, and 0.65 eV at 300 K. The two states' parabolas cross 3.3 eV up, which is the classical barrier to capture without light. Any error in HSE06's gap passes into these energies. Stiff modes rule the phonons' mean energy, so the Huang–Rhys factor is a lower bound. This hybrid's light, as it's calculated here, wasn't checked against measurement.", "Each layer's mean position in its plane was held, since in a supercell one defect can make whole layers slide, as it couldn't in a large crystal.", "The charge +1 is stable by only 0.10 eV, which is within this method's error, so it may not be stable at all. HSE06 often makes so wide a gap too narrow, by a few tenths of an eV or, in the widest, by over 2 eV, so levels may lie further from one edge or both than is given, and one just inside the true gap may be missed."], "on DD-RSH-CAM": ["Our DFT code then relaxed the perfect cell and eight of the defect's structures in DD-RSH-CAM, on the same lattice but without dispersion forces. The perfect cell's atoms hardly moved. The valence-band top is the perfect cell's highest level, moved by DD-RSH-CAM's step from its k-point to the true top, and the gap of 6.7 eV is DD-RSH-CAM's by our DFT code. DD-RSH-CAM's share of exact exchange falls from 100% at short range to 26% at long range, which is the inverse of the crystal's electronic permittivity, and is half way between at 0.3 Å.", "At each structure's end our DFT code searched for a lower electronic state, with the net spin free. The atoms were held in that search, so it can miss a state that is lower only once they have moved. For the states that count it found none more than 0.03 eV lower.", "With r²SCAN+rVV10, VASP also relaxed the states that are stable or nearly so in a larger supercell, of 200 atoms whose images lie 12.5 Å apart, and corrected them likewise. That changed their energies by −0.04 eV at +2, −0.06 eV at +1, +0.02 eV at 0, −0.01 eV at −1 and −0.06 eV at −2. DD-RSH-CAM wasn't run in that cell, and its energies at those charges are given the same changes. Any other charge takes the change of the nearest one that was repeated.", "As the Fermi level rises through the gap, the defect's charge goes from +2 to +1, then 0, then −1, then −2. (+2/+1) lies 2.18 eV above the valence-band top and 4.55 eV below the conduction-band bottom. (+1/0) lies 2.45 eV above the valence-band top and 4.28 eV below the conduction-band bottom. (0/−1) lies 2.90 eV above the valence-band top and 3.83 eV below the conduction-band bottom. (−1/−2) lies 4.67 eV above the valence-band top and 2.06 eV below the conduction-band bottom.", "Counting from the valence-band top, the study from r²SCAN+rVV10's energies, in HSE06's gap of 5.5 eV, has (+2/+1) at 1.46 eV; (+1/0) at 1.83 eV; (0/−1) at 2.18 eV; (−1/−2) at 3.93 eV. That puts (+2/+1) 4.06 eV, (+1/0) 3.69 eV, (0/−1) 3.33 eV and (−1/−2) 1.59 eV below HSE06's conduction-band bottom.", "At a charge of +2, it has 2 N at 1.33 Å and 1 B at 1.48 Å, and one B atom has moved 1.6 Å off its site. At a charge of +1, with one unpaired electron and 59% of the atoms' spin on one C, it has 2 N at 1.40 to 1.49 Å and 1 B at 1.48 Å, and one N atom has moved 0.9 Å off its site. At a charge of 0, it has 1 N at 1.43 Å and 2 B at 1.53 to 1.66 Å. At a charge of −1, with one unpaired electron and 62% of the atoms' spin on one C, it has 2 B at 1.51 to 1.61 Å and 1 N at 1.59 Å. At a charge of −2, it has 3 B at 1.50 to 1.53 Å and 1 N at 1.59 Å, and one N atom has moved 1.2 Å away from it.", "The defect's own relaxation in DD-RSH-CAM gained 0.08 eV at +4, 0.04 eV at +3, 0.08 eV at +2, 0.07 eV at +1, 0.06 eV at 0, 0.03 eV at −1 and 0.04 eV at −2.", "At a charge of 0 the defect can capture an electron from the conduction-band bottom, which frees 3.83 eV. The atoms then move, by 0.9 amu^½ Å in mass-weighted distance, and give 0.58 eV to phonons, so the emission peaks at 3.25 eV. Of that relaxation, 0.14 eV is the correction for the cell's size, mostly for the ions' polarisation beyond it. The motion and its forces are only those within the cell. By the forces that set off that motion, the phonons' mean energy is 139 meV, and so the Huang–Rhys factor is 4.2. That makes the band 0.67 eV wide at half its height in the cold, and 0.67 eV at 300 K. The two states' parabolas cross 4.6 eV up, which is the classical barrier to capture without light. Any error in DD-RSH-CAM's gap passes into these energies. Stiff modes rule the phonons' mean energy, so the Huang–Rhys factor is a lower bound. This hybrid's light, as it's calculated here, wasn't checked against measurement.", "Each layer's mean position in its plane was held, since in a supercell one defect can make whole layers slide, as it couldn't in a large crystal."]}, "run_times": ["HSE06 single point, with a search for lower states, in our DFT code (96 atoms): 127 s on 8 vCPUs (AMD EPYC).", "HSE06 relaxation, with a search for lower states, in our DFT code, 9 runs (96 to 97 atoms): 59 to 662 s each on 8 vCPUs (AMD EPYC, Intel Xeon).", "HSE06 band edges of the host in our DFT code (4 atoms): 4 s on 16 vCPUs (AMD EPYC).", "DD-RSH-CAM single point, with a search for lower states, in our DFT code (96 atoms): 214 s on 8 vCPUs (AMD EPYC).", "DD-RSH-CAM relaxation, with a search for lower states, in our DFT code, 9 runs (96 to 97 atoms): 92 to 1,008 s each on 8 vCPUs (AMD EPYC, Intel Xeon).", "DD-RSH-CAM band edges of the host in our DFT code (4 atoms): 5 s on 16 vCPUs (AMD EPYC).", "HSE06 single point, with a search for lower states, in our DFT code (97 atoms): 11 s on one H200.", "DD-RSH-CAM single point, with a search for lower states, in our DFT code (97 atoms): 16 s on one H200.", "HSE06 single point of a reference in our DFT code (4 atoms): 26 s on 8 vCPUs (AMD EPYC).", "r²SCAN+rVV10 single point, with a search for lower states, in our DFT code, 6 runs (96 to 97 atoms): 36 to 73 s each on 8 vCPUs (AMD EPYC).", "r²SCAN+rVV10 single point of a reference in our DFT code (4 atoms): 5 s on 8 vCPUs (AMD EPYC).", "G₀W₀ of the host in our DFT code (4 atoms): 4 s on 32 vCPUs (AMD EPYC).", "G₀W₀ of a doped supercell in our DFT code, 3 runs (97 atoms): 36 to 49 s each on 16 vCPUs (AMD EPYC)."]}